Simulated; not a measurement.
{"formula": "C4H7NO4", "space_group": "P2_1", "property": "lattice thermal conductivity", "of": {"temperature_K": 300}, "method": {"name": "the phonons' Boltzmann equation with three-phonon, four-phonon and isotope scattering, and wave-like tunnelling between branches, on forces from r²SCAN+rVV10", "program": "The DFT code, phono3py 4.13 and FourPhonon 1.3, with our own scripts for the force constants", "known_error": "In our tests near 300 K, some in PBEsol, crystals that were too anharmonic for this method or had imaginary modes came out at 0.3 to 4 times the measured value."}, "notes": ["An element's sites are numbered in the order in which the structure lists them.", "Wavevectors q are in the reciprocal axes of the conventional cell.", "The remaining notes are on the crystal's structure and ground state.", "In a crystal of molecules, the gap in r²SCAN+rVV10 was typically 35 to 45% narrower than by G₀W₀ in our tests."], "caution": "Some of these results are doubtful; see the notes after them.", "values": {"conductivity_W_per_m_K": null}, "structure": {"cell": {"a": 5.058, "b": 6.781, "c": 7.541, "beta": 101.73}, "sites": [["C", "2a", 0.0626, 0, 0.4773], ["C", "2a", 0.1338, 0.038, 0.2922], ["C", "2a", 0.2212, 0.8432, 0.2203], ["C", "2a", 0.3043, 0.8626, 0.0403], ["H", "2a", 0.042, 0.5963, 0.8005], ["H", "2a", 0.0476, 0.7441, 0.201], ["H", "2a", 0.1827, 0.9579, 0.7924], ["H", "2a", 0.3065, 0.3091, 0.3813], ["H", "2a", 0.3884, 0.7771, 0.3154], ["H", "2a", 0.3862, 0.2357, 0.1869], ["H", "2a", 0.467, 0.6246, 0.6189], ["O", "2a", 0.1164, 0.9392, 0.9129], ["O", "2a", 0.1823, 0.477, 0.5189], ["O", "2a", 0.2574, 0.9876, 0.6104], ["O", "2a", 0.4741, 0.308, 0.9824], ["N", "2a", 0.3541, 0.186, 0.3113]], "relaxed_in": "r²SCAN+rVV10", "starting_structure": "a measured one from the Crystallography Open Database"}, "ground_state": {"method": "r²SCAN+rVV10", "program": "dft", "energy_above_hull_meV_per_atom": 109, "magnetic_order": "none"}, "notes_on_the_results": {"notes": ["The conductivity isn't settled, since the calculation gives its phonons a mean width of 20.8% of their frequencies, counting none as over 100%, which is too wide for the method, whose limit is 8%. That width may be the method's error, since the crystal has stiff bonds, with phonons up to 3179 cm⁻¹, and where such bonds swing, as in a molecular ion, this method can overstate four-phonon scattering. Without four-phonon scattering, whose calculated rates are unsure once they are so high, the mean width would be 3.3%. The fitted force constants give no imaginary phonon.", "Much of the heat would pass by tunnelling between modes, which this method overestimates in a crystal of weakly bound layers, chains or molecules. The solution itself came to 1.47 W/(m K), as a mean over directions. That and the figures below may be far off, and count as no values. In our tests, crystals that were too anharmonic mostly came out at 0.4 to 0.9 times their measured conductivities, but CuI at 4 times. The force constants were fitted to the forces in 142 randomly displaced supercells, with Born charges found by perturbation theory with r²SCAN.", "By direction, the solution came to 1.79 W/(m K) along a, 0.78 along b and 1.86 along c, and its principal values are 0.78, 1.73 and 1.89. The lowest lies along b. The lowest isn't settled, since much of it is tunnelling between modes, which this method overestimates across weakly bound layers or chains. The middle principal value, 1.73, may be too high, since 88% of it is tunnelling between modes, which this method overestimates across weakly bound chains or molecules.", "The heat capacity is 1.91 MJ/(m³ K). In displacements as large as classical thermal motion's, the cubic forces are 13% of the harmonic ones. The strongest bonds set that figure, which says little of a loosely held atom. Over all the modes, most of which carry little heat, the phonons' widths are on average 20.8% of their frequencies, and would be 3.3% without four-phonon scattering. Four-phonon collisions make 44% of the scattering of those that carry the heat.", "Half of the heat is carried by phonons below 90 cm⁻¹, and nine tenths below 362, in a spectrum that reaches 3179 and whose widest gap runs from 1712 to 2431. Half is carried by free paths of over 1.1 nm, in modes that hold 2.7% of the heat capacity. Half is carried by phonons that are faster than 2.5 km/s, and half by those that live longer than 0.54 ps. These medians follow whichever modes still carry the heat, so more scattering can raise them.", "By frequency, in steps of 100 cm⁻¹ from zero, the shares of the heat are 52, 12, 24, 6, 1 and 1%, with 4% above 600. By branch, counted from the lowest at each wavevector, the first 6 carry 6, 13, 5, 26, 2 and 0%, and the other 90 together 48%.", "These are the 8 modes with the largest shares of the heat on this mesh of 175 wavevectors, each with its number of equivalent wavevectors, its frequency, speed and lifetime, and their joint share: branch 4 at q = (0, 0, 1/5), ×2, 70 cm⁻¹, 6.5 km/s, 2.6 ps, 9.5%; branch 4 at q = (0, 1/5, 1/5), ×4, 75 cm⁻¹, 4.2 km/s, 1.9 ps, 5.5%; branch 2 at q = (1/7, 1/5, 0), ×4, 39 cm⁻¹, 3.5 km/s, 2.6 ps, 5.2%; branch 4 at q = (1/7, 0, −1/5), ×2, 84 cm⁻¹, 5.1 km/s, 2.0 ps, 4.5%; branch 3 at q = (1/7, 0, 0), ×2, 45 cm⁻¹, 3.4 km/s, 1.5 ps, 1.6%; branch 4 at q = (1/7, 0, 1/5), ×2, 63 cm⁻¹, 4.6 km/s, 1.1 ps, 1.6%; branch 2 at q = (1/7, 0, −1/5), ×2, 41 cm⁻¹, 2.8 km/s, 2.0 ps, 1.4%; branch 2 at q = (0, 0, 1/5), ×2, 29 cm⁻¹, 3.2 km/s, 1.3 ps, 1.1%. The modes nearest Γ also stand for the longer waves that the mesh misses, so their shares, and those of the lowest frequencies, depend on the mesh. The four-phonon rates are sampled at random, so the lifetime and share of a mode that is scattered mostly that way can be far off.", "It would be 48% higher without four-phonon scattering, the same with one isotope of each element, and the same by relaxation times, which treat every collision as resisting the flow. Tunnelling between modes gives 75% of it, or 1.1 W/(m K), which is left out of the shares of the heat above. Our own correction for the longest sound waves, which phono3py's mesh samples poorly, gives 3% of the conductivity. In grains of 100 nm, whose walls scatter every phonon, it is 1.45 W/(m K), or 99% as much. That includes 1.1 W/(m K) of tunnelling, which was calculated again with the walls' scattering added to the modes' widths. Of the heat in those grains, tunnelling aside, half is carried below 98 cm⁻¹ and nine tenths below 365, and the lowest three branches carry 24%. Tunnelling isn't calculated again for the mean values without four-phonon scattering and with one isotope of each element, but is held at 1.1 W/(m K).", "By the fitted force constants, the lowest optical mode at Γ is 48 cm⁻¹, with 76% of its kinetic energy on O (60% on O4) and 20% on C; and the lowest mode of the waves that double the cell, at q = (0, 1/2, 0), is 47 cm⁻¹, with 59% of its kinetic energy on O (29% on O4 and 11% on O3) and 29% on C (10% on C4). A mode can be low because its atoms are heavy, so these shares needn't show which atom is held most loosely.", "At 300 K its phonons are strongly damped. Heat then also shifts their frequencies, which is left out, and can change the value by a third or more. The widths and the four-phonon share may be too high, and the conductivity too low, since the crystal has stiff bonds, with phonons up to 3179 cm⁻¹, and where such bonds swing, as in a molecular ion, this method can overstate four-phonon scattering. Hydrogen's zero-point motion is large, and its effect on the force constants is left out. In our test, r²SCAN gave LiH 1.5 times its measured conductivity, and NaH 3 times a pressed pellet's.", "A separate calculation of its harmonic spectrum, by frozen waves, found no imaginary mode at its own wavevectors."]}, "run_times": {"this_property": ["Drawing of randomly displaced supercells: 8 s on 4 vCPUs (Intel Xeon).", "r²SCAN+rVV10 single point, 146 runs: from 5 s (96 atoms, 4 k-points) to 31 s (160 atoms, 4 k-points) on 16 vCPUs, summing to 32 min.", "r²SCAN DFPT permittivity and Born charges with their ground state (32 atoms, 36 k-points, further k-points of its own for the field's response): 16 s on 16 vCPUs (Intel Xeon).", "phono3py and FourPhonon, phonon Boltzmann transport with three-phonon scattering and randomly sampled four-phonon processes, after a fit of force constants to given forces (32 atoms, 175 three-phonon q-points): 32 min on 32 vCPUs (Intel Xeon).", "Together these used 26 vCPU-hours."]}}